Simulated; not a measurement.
{"formula": "C3H6N2O4", "space_group": "P2_1/c", "property": "Bader charges", "method": {"name": "r²SCAN+rVV10, with Bader's analysis of the density", "program": "our DFT code", "known_error": "In our tests on over 100 crystals, our DFT code's and VASP's mean charges of an element differed by 0.01 e in the median, and by about 0.3 e at most, in perchlorates, where our DFT code's match a calculation with all the electrons."}, "notes": ["Sites are numbered by element in the order of the structure's list, and are given only where an element's atoms differ by 0.05 e or more.", "A Bader charge is not an oxidation state: in a salt it's usually smaller, and in an alloy it also counts how the atoms share the space.", "Our own script averages the atoms' charges, and gives any maximum of the density on a bond between two like atoms of a non-metal or metalloid to those atoms.", "The remaining notes are on the crystal's structure and ground state.", "In a crystal of molecules, the gap in r²SCAN+rVV10 was typically 35 to 45% narrower than by G₀W₀ in our tests."], "values": {"mean_charges_e": {"C": 0.86, "H": 0.13, "O": -0.83, "N": -0.03}, "charges_of_unlike_sites_e": {"C1": -0.01, "C2": 0.4, "C3": 2.19, "H1": 0.05, "H2": 0.03, "H3": 0.03, "H4": 0.07, "H5": 0.07, "H6": 0.55, "O1": -0.47, "O2": -0.47, "O3": -1.14, "O4": -1.24, "N1": 0.74, "N2": -0.8}, "mean_basin_volumes_Å3": {"C": 7.1, "H": 5.5, "O": 14.5, "N": 8.7}}, "structure": {"cell": {"a": 9.84, "b": 5.827, "c": 9.382, "beta": 104.42}, "sites": [["C", "4e", 0.0637, 0.1981, 0.35], ["C", "4e", 0.1741, 0.2012, 0.2646], ["C", "4e", 0.4211, 0.215, 0.3177], ["H", "4e", 0.0399, 0.6993, 0.2265], ["H", "4e", 0.0728, 0.1515, 0.9211], ["H", "4e", 0.0729, 0.0434, 0.4173], ["H", "4e", 0.1701, 0.1445, 0.6982], ["H", "4e", 0.1693, 0.0502, 0.195], ["H", "4e", 0.473, 0.7363, 0.4589], ["O", "4e", 0.2387, 0.6951, 0.4665], ["O", "4e", 0.3038, 0.705, 0.1965], ["O", "4e", 0.3101, 0.1995, 0.3723], ["O", "4e", 0.4211, 0.2119, 0.1887], ["N", "4e", 0.3263, 0.75, 0.0777], ["N", "4e", 0.4618, 0.7372, 0.0634]], "relaxed_in": "r²SCAN+rVV10", "starting_structure": "a measured one from the Crystallography Open Database"}, "ground_state": {"method": "r²SCAN+rVV10", "program": "our DFT code", "energy_above_hull_meV_per_atom": 425, "magnetic_order": "none"}, "notes_on_the_results": {"notes": ["The remaining notes are on the crystal's structure and ground state.", "Its volume ends 6% smaller than in the measured structure from which it began. The calculation leaves out thermal and zero-point expansion."]}, "run_times": {"this_property": ["Our DFT code, r²SCAN+rVV10 single point with Bader charges (60 atoms, 80 k-points): 47 s on 16 vCPUs (Intel Xeon)."]}}